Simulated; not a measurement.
{"formula": "Bi4Te3Se3", "space_group": "R3m", "property": "second-order optical susceptibility", "method": {"name": "r²SCAN perturbation theory to third order, for the electrons at low frequency with the ions held, on the structure from r²SCAN+rVV10", "program": "The DFT code, with our own scripts for the figures over directions", "known_error": "The error of these figures isn't known, since our tests against measurement counted no such run."}, "notes": ["The response has local fields but no excitons, and keeps r²SCAN's own gap, which is about 0.5 eV on its k-mesh, though a mesh can miss the band edges.", "If spin–orbit coupling, which this response leaves out, makes the real gap narrower than r²SCAN's is without it, the electrons' response is probably larger, and if it closes or inverts the gap these values don't hold.", "Where a cation has a lone pair, as Pb, Bi and Sn can, r²SCAN can greatly overstate the polar distortion, as it did in PbTiO₃ and Sn₂P₂S₆.", "The remaining notes are on the crystal's structure and ground state.", "The ground state's two gaps alone don't show whether spin–orbit coupling has inverted the bands.", "Without spin–orbit coupling, the gap in r²SCAN+rVV10 of a compound of Pb, Bi or Po can be far wider than the real one, as it is in PbTe and Bi₂Te₃.", "With spin–orbit coupling a gap in r²SCAN+rVV10 is usually too narrow, unless the bands are inverted, so it needn't be nearer the real one than the gap without."], "caution": "Some of these results are doubtful; see the notes after them.", "structure": {"cell": {"a": 4.264, "c": 60.932}, "sites": [["Bi", "3a", 0, 0, 0], ["Bi", "3a", 0, 0, 0.1012], ["Bi", "3a", 0, 0, 0.4961], ["Bi", "3a", 0, 0, 0.6054], ["Te", "3a", 0, 0, 0.1919], ["Te", "3a", 0, 0, 0.6957], ["Te", "3a", 0, 0, 0.9095], ["Se", "3a", 0, 0, 0.3024], ["Se", "3a", 0, 0, 0.4101], ["Se", "3a", 0, 0, 0.7985]], "relaxed_in": "r²SCAN+rVV10", "starting_structure": "a calculated one from the Materials Project"}, "values": {"powder_d_pm_per_V": null, "largest_d_with_pump_and_harmonic_polarised_alike_pm_per_V": null}, "ground_state": {"method": "r²SCAN+rVV10", "program": "dft", "energy_above_hull_meV_per_atom": 1, "magnetic_order": "none"}, "notes_on_the_results": {"notes": ["This run failed a check, so its figures are only in these notes, as calculated, and aren't given as values. In r²SCAN+rVV10 the least direct gap is only 0.46 eV, under our limit of 0.7 eV, below which a response of third order depends strongly on the gap, and may not be converged.", "d = χ⁽²⁾/2 in pm/V, with x along a and z along c: d₂₂ = −275, d₃₁ = +198, d₃₃ = +36.0, and symmetry gives the rest.", "Kurtz and Perry's root mean square over orientations, as for a powder, is 275 pm/V. With the pump and its harmonic polarised alike, d reaches 414 pm/V, at θ = 66° from z and φ = 30° from x.", "The electrons' refractive index at low frequency is 4.679 for light polarised across c and 3.736 along it. Miller's ratio, the powder's d over the cube of the mean susceptibility of 18.2, is 0.045 pm/V. The run bounds its own numerical error at 0.01 pm/V in an entry of d."]}, "run_times": {"this_property": ["r²SCAN DFPT Raman tensors and χ⁽²⁾ with their ground state (10 atoms, 49 k-points, 392-point k-mesh for the density and further k-points of its own for the field's response): 2.1 h on 16 vCPUs (AMD EPYC)."]}}